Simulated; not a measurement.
{"formula": "CsHgPaBr6", "space_group": "P-31c", "property": "electric field gradients and quadrupole couplings", "method": {"name": "r²SCAN+rVV10", "program": "dft", "known_error": "These runs use's own PAW data, which differ from the ground state's."}, "notes": ["The gradients are for atoms at rest. Vzz is the tensor's principal value of largest size. A coupling is the size of eQVzz/h, for the isotope's tabulated quadrupole moment Q (Stone, IAEA, INDC(NDS)-0833, 2021).", "Spin–orbit coupling is left out, which can move the gradients at and beside Hg and Pa. In our tests it moved some heavy elements' by next to nothing, and Bi's in Bi₂Se₃ by over half.", "We haven't compared a gradient at Hg with measurement, so the known error doesn't cover it.", "The remaining notes are on the crystal's structure and ground state.", "Few compounds of Pa have been made, so a missing competing phase is likelier than usual.", "Where empty 5f levels set the gap, that in r²SCAN+rVV10 can be far narrower than a hybrid functional's, and we haven't tested it against measurement.", "With spin–orbit coupling a gap in r²SCAN+rVV10 is usually too narrow, so it needn't be nearer the real one than the gap without."], "caution": "The crystal's structure or ground state is in some doubt; see the notes after the results.", "structure": {"cell": {"a": 9.28, "c": 9.784}, "sites": [["Cs", "2c", "1/3", "2/3", 0.25], ["Hg", "2b", 0, 0, 0], ["Pa", "2d", "2/3", "1/3", 0.25], ["Br", "12i", 0.1061, 0.4176, 0.5909]], "relaxed_in": "r²SCAN+rVV10", "starting_structure": "a calculated one from the Alexandria database"}, "values": {"sites": {"Cs": {"Vzz_1e21_V_per_m2": -1.64, "asymmetry": 0.0, "isotope": "133Cs", "quadrupole_coupling_size_MHz": 0.136, "highest_NQR_line_MHz": 0.029}, "Hg": {"Vzz_1e21_V_per_m2": 3.02, "asymmetry": 0.0, "Vzz_axis": "along c", "isotope": "201Hg", "quadrupole_coupling_size_MHz": 28.3, "highest_NQR_line_MHz": 14.1}, "Pa": {"Vzz_1e21_V_per_m2": 1.6, "asymmetry": 0.0}, "Br": {"Vzz_1e21_V_per_m2": 7.89, "asymmetry": 0.79, "isotope": "79Br", "quadrupole_coupling_size_MHz": 58.9, "highest_NQR_line_MHz": 32.3}}}, "ground_state": {"method": "r²SCAN+rVV10", "program": "dft", "energy_above_hull_meV_per_atom": 102, "magnetic_order": "none"}, "notes_on_the_results": {"notes": ["The remaining notes are on the crystal's structure and ground state.", "The crystal's relaxation moved far from the starting structure.", "The crystal's strongest bonds, judged by their lengths, formed layers before its relaxation, and now form a three-dimensional network."]}, "run_times": {"this_property": ["r²SCAN+rVV10 single point with electric field gradients (18 atoms, 4×4×4 k-mesh): 40 s on 4 vCPUs (Intel Xeon)."]}}